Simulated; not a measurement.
{"formula": "Li2SrCeF8", "space_group": "I-4", "property": "spin–orbit splittings at the band edges", "method": {"name": "r²SCAN with spin–orbit coupling", "program": "dft", "known_error": "In our tests on 11 semiconductors with no atom heavier than tellurium, r²SCAN's split-off energies were typically 5% under the measured ones (in Carrier and Wei, arXiv:cond-mat/0403409), while its gaps are usually too narrow, and its spin splittings have had only one test against measurement (Sakano et al., arXiv:1205.3005)."}, "notes": ["The bands, and so the gap, were made self-consistent with spin–orbit coupling, with no atom moved.", "Coordinates of k are in the reciprocal axes of the conventional cell.", "The remaining notes are on the crystal's structure and ground state.", "The gap of a halide in r²SCAN is typically 25 to 35% too narrow, by our tests."], "structure": {"cell": {"a": 5.261, "c": 11.339}, "sites": [["Li", "2a", 0, 0, 0], ["Li", "2c", 0, 0.5, 0.25], ["Sr", "2b", 0, 0, 0.5], ["Ce", "2d", 0, 0.5, 0.75], ["F", "8g", 0.1411, 0.2726, 0.9111], ["F", "8g", 0.1698, 0.7777, 0.3215]], "relaxed_in": "r²SCAN", "starting_structure": "a calculated one from the Alexandria database"}, "values": {"r²SCAN_gap_without_the_coupling_eV": 3.03, "r²SCAN_gap_with_the_coupling_eV": 2.88, "valence_top_at": "near k = (0.59, 0.11, 0.02)", "conduction_bottom_at": "near k = (0.17, 0.33, 0)", "valence_spin_splitting_meV": 18, "conduction_spin_splitting_meV": 10}, "ground_state": {"method": "r²SCAN", "program": "dft", "energy_above_hull_meV_per_atom": 4, "magnetic_order": "none"}, "notes_on_the_results": {"notes": ["Without the coupling, neither edge is a threefold level that lies clear of the other bands, so no split-off energy is given.", "Spins at the valence edge: the band's two branches lie 18 meV apart. The edge is a valley away from the k-points at which time reversal makes them meet, so it has no linear coefficient. Of such points the band comes nearest to the edge at the zone-boundary point k = (0.5, 0, 0.5), 18 meV lower, near which its branches part by 2αk, with α of 0.05 eV Å roughly along [3 −1 3], under 0.05 roughly along [3 −1 −1], and next to nothing at right angles to both.", "Spins at the conduction edge: the band's two branches lie 10.0 meV apart. The edge is a valley away from the k-points at which time reversal makes them meet, so it has no linear coefficient."]}, "run_times": {"this_property": ["r²SCAN+SOC single point with band energies (12 atoms, 75 k-points, with a search for the band edges over many further k-points): 14 s on 16 vCPUs (AMD EPYC)."]}}